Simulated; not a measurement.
{"formula": "InTaF6", "space_group": "P1", "property": "electric field gradients and quadrupole couplings", "method": {"name": "r²SCAN", "program": "dft", "known_error": "In our tests on 74 crystals, 83 quadrupole couplings of various elements lay typically 10% from the measured ones, and within 25% four times in five, though small ones can be far off."}, "notes": ["The gradients are for atoms at rest. Vzz is the tensor's principal value of largest size. A coupling is the size of eQVzz/h, for the isotope's tabulated quadrupole moment Q (Stone, IAEA, INDC(NDS)-0833, 2021). A site's number counts its element's sites in the structure's order.", "Spin–orbit coupling is left out, which can move the gradients at and beside In and Ta. In our tests it moved some heavy elements' by next to nothing, and Bi's in Bi₂Se₃ by over half.", "The remaining notes are on the crystal's structure and ground state.", "The gap of a halide in r²SCAN is typically 25 to 35% too narrow, by our tests.", "With spin–orbit coupling a gap in r²SCAN is usually too narrow, so it needn't be nearer the real one than the gap without."], "values": {"sites": {"In": {"Vzz_1e21_V_per_m2": 2.27, "asymmetry": 0.2, "Vzz_axis": "at 86° to its shortest bond (to F)", "isotope": "115In", "quadrupole_coupling_size_MHz": 42.3, "highest_NQR_line_MHz": 7.02}, "Ta": {"Vzz_1e21_V_per_m2": -4.46, "asymmetry": 0.16, "isotope": "181Ta", "quadrupole_coupling_size_MHz": 342, "highest_NQR_line_MHz": 73.1}, "F1": {"Vzz_1e21_V_per_m2": 3.74, "asymmetry": 0.42}, "F2": {"Vzz_1e21_V_per_m2": 4.22, "asymmetry": 0.33}, "F3": {"Vzz_1e21_V_per_m2": 3.84, "asymmetry": 0.38}, "F4": {"Vzz_1e21_V_per_m2": 4.25, "asymmetry": 0.32}, "F5": {"Vzz_1e21_V_per_m2": 3.86, "asymmetry": 0.4}, "F6": {"Vzz_1e21_V_per_m2": 4.51, "asymmetry": 0.3}}}, "structure": {"cell": {"a": 5.101, "b": 5.101, "c": 5.106, "alpha": 95.93, "beta": 95.88, "gamma": 95.68}, "sites": [["In", "1a", 0, 0, 0], ["Ta", "1a", 0.5097, 0.5145, 0.4759], ["F", "1a", 0.1985, 0.3135, 0.5531], ["F", "1a", 0.3128, 0.6034, 0.1644], ["F", "1a", 0.4264, 0.8262, 0.6745], ["F", "1a", 0.597, 0.2031, 0.2762], ["F", "1a", 0.7113, 0.4345, 0.787], ["F", "1a", 0.8211, 0.7119, 0.3859]], "relaxed_in": "r²SCAN", "starting_structure": "a guess, made by putting other elements into another crystal's structure, and relaxing or resizing it with learned potentials"}, "ground_state": {"method": "r²SCAN", "program": "dft", "energy_above_hull_meV_per_atom": 0, "magnetic_order": "none"}, "notes_on_the_results": {"notes": ["By Löwdin's projections, In's p orbital along the axis of Vzz holds 0.12 electrons, and the two across it 0.15 each on average. These counts move charge from anions to cations, so they compare only between sites with like neighbours, and to about 0.03 electron. In our tests an imbalance of under 0.2 electron followed the gradient poorly."]}, "run_times": {"this_property": ["r²SCAN single point with electric field gradients (8 atoms, 320 k-points): 10 s on 16 vCPUs (AMD EPYC).", "r²SCAN single point (8 atoms, 320 k-points): 14 s on 16 vCPUs (AMD EPYC).", "Together these used 6.4 vCPU-minutes."]}}